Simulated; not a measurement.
{"formula": "Ac6US12", "space_group": "R-3", "property": "electric field gradients and quadrupole couplings", "method": {"name": "r²SCAN+rVV10", "program": "dft", "known_error": "In our tests on 74 crystals, 83 quadrupole couplings of various elements lay typically 10% from the measured ones, and within 25% four times in five, though small ones can be far off."}, "notes": ["The gradients are for atoms at rest. Vzz is the tensor's principal value of largest size. A coupling is the size of eQVzz/h, for the isotope's tabulated quadrupole moment Q (Stone, IAEA, INDC(NDS)-0833, 2021). A site's number counts its element's sites in the structure's order. The gradients are calculated with harder PAW data than usual, which can change the gradients at elements other than U by about a tenth.", "Spin–orbit coupling is left out, which can move the gradients at and beside U. In our tests it moved some heavy elements' by next to nothing, and Bi's in Bi₂Se₃ by over half.", "The remaining notes are on the crystal's structure and ground state.", "With spin–orbit coupling a gap in r²SCAN+rVV10 is usually too narrow, so it needn't be nearer the real one than the gap without."], "caution": "Some of these results are doubtful; see the notes after them.", "structure": {"cell": {"a": 12.677, "c": 12.161}, "sites": [["Ac", "18f", 0.048, 0.265, 0.641], ["U", "3a", 0, 0, 0], ["S", "18f", 0.0359, 0.2229, 0.4001], ["S", "18f", 0.0527, 0.1919, 0.8876]], "relaxed_in": "r²SCAN+rVV10", "starting_structure": "a calculated one from the Alexandria database"}, "values": {"sites": {"Ac": {"Vzz_1e21_V_per_m2": -24.6, "asymmetry": 0.43}, "U": {"Vzz_1e21_V_per_m2": 20.8, "asymmetry": 0.0, "Vzz_axis": "along c"}, "S1": {"Vzz_1e21_V_per_m2": -2.57, "asymmetry": 0.9, "isotope": "33S", "quadrupole_coupling_size_MHz": 4.31, "highest_NQR_line_MHz": 2.43}, "S2": {"Vzz_1e21_V_per_m2": 0.9, "asymmetry": 0.59, "isotope": "33S", "quadrupole_coupling_size_MHz": 1.51, "highest_NQR_line_MHz": 0.796}}}, "ground_state": {"method": "r²SCAN+rVV10", "program": "dft", "energy_above_hull_meV_per_atom": 82, "magnetic_order": "none"}, "notes_on_the_results": {"notes": ["Where the asymmetry is near 1, Vzz's sign and axis say little.", "The remaining notes are on the crystal's structure and ground state.", "At its size, the gap in r²SCAN+rVV10 is typically 20 to 40% too narrow, by our tests, and can be under half the real one."]}, "run_times": {"this_property": ["r²SCAN+rVV10 single point with electric field gradients (19 atoms, 81 k-points, 800 eV cutoff): 1.9 min on 16 vCPUs (Intel Xeon)."]}}